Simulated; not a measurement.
{"step": "SiH2OC(CH3)(CHC(CH3)(O))* → acac* + SiH2*", "abbreviations": {"acac": "acetylacetonate, C5H7O2"}, "face": "Ru(10-15)", "about": "Part of a network of reactions for the thermal atomic layer deposition of Ru on itself. The slab was cut from the crystal at rev-vdW-DF2's lattice (a = 2.711, c = 4.276 Å), and is 7.2 Å thick, with its lowest 50% of atoms held. It has narrow (0001) terraces, between steps of both close-packed sorts. In rev-vdW-DF2's tests of this slab with Cl, CO and an adatom, a finer k-mesh than the energies' moved an energy of adsorption by up to 0.01 eV (0.6%), a wider cell (where the site was the same) by 0.01 eV (0.6%), and more held layers by 0.13 eV (7.0%), where the percentages are of those energies' mean size.", "method": "Plane-wave PAW DFT in our DFT code. rev-vdW-DF2 made the structures and vibrations, from starts that learned potentials proposed, and r²SCAN+rVV10, optB88-vdW and RPBE are single points on those structures. optB88-vdW is close kin to rev-vdW-DF2, so their agreement shows little, and RPBE has no dispersion, so it binds large fragments too weakly. A star marks what is adsorbed. Each fragment is alone in its cell on a clean face, where a film that grows is crowded and rough. Energies are electronic, with no zero-point energy unless they say so. The slab is Ru80, with its lowest 40 atoms held, in a cell of 1.35 nm² by 25 Å, with a dipole correction. Its k-mesh is 2×2 shifted for structures and 3×3 for energies, which are extrapolated from a Gaussian smearing of 0.2 eV. Each energy had a search for lower electronic states. rev-vdW-DF2's also tested for a magnet, and the other methods have spin only where it found one. Wavenumbers are with the slab held still, so by the reduced mass the stretch of a bond to one of its atoms is too low, by up to about half where that atom is much the lighter. Reactants and products are each at their lowest found, and apart, from runs that aren't among those timed here. Atoms count as bonded within 1.22 times the sum of their covalent radii plus 0.1 Å, and hollows of different stacking aren't told apart.", "search": "The learned potential PET-MAD began 18 scans and 40 guesses with the bonds half made, and refined the lowest, which it also tried at 24 other places. Another learned potential climbed from 32 copies of the lowest tops. DFT tried 2 of the lowest paths, and a lower one may exist. Moves between sites and conformers are taken to be faster than the step. One calculator jumped between all these structures, which is the likely cause of any warning on its trajectory's energy.", "known_errors": ["Against 15 barriers of small molecules on Ru, Rh, Ir and NiAl, derived from measurements (three are those of functionals that match molecular beams, one of them RPBE), the mean absolute error was 0.41 eV (46% of the mean size) in rev-vdW-DF2, 0.50 (55%) in r²SCAN+rVV10, 0.35 (39%) in optB88-vdW and 0.16 (18%) in RPBE. On average rev-vdW-DF2 put the 7 from the gas 0.56 eV (77%) too low, the 5 splittings on the surface 0.29 eV (31%) too low and the 3 recombinations 0.28 eV (22%) too high. In rev-vdW-DF2, 29 differences between them of over 0.2 eV (0.87 on average) were 58% off, and 86% had the right sign. So rev-vdW-DF2 missed our pass mark (0.2 eV and 25%, with differences under 50% off and 85% right in sign). RPBE met it. Trends between faces are barely tested. No measured case had a halogen, a precursor or a large ligand, or was on Mo or a silicide.", "A random 162 steps were searched again on PET-MAD alone, about three times as hard and from another seed. In rev-vdW-DF2 its top was over 0.1 eV lower (about 14% of a typical barrier) in 24, and that much higher in 11. Only 10 of the lower ones were converged saddles that lead to the products, and those were at most 0.5 eV lower.", "As a test of the program alone, VASP made r²SCAN+rVV10 single points on the same structures for 1099 steps of smaller fragments without spin. Its barriers differed from our DFT code's by a mean 0.004 eV (0.6% of their mean size), and by at most 0.03."], "outcome": "On the lowest proposed path DFT couldn't converge this step's saddle, so the barrier is only an estimate, which may be too high or too low. The top is no stationary point: DFT relaxed it with its reacting coordinates held where PET-MAD's path was highest, and with springs on any other bond within the adsorbate that was about to part. ", "reaction_energy_eV": {"rev-vdW-DF2": -0.04, "r²SCAN+rVV10": 0.06, "optB88-vdW": -0.1, "RPBE": -0.55, "range": "0.61 eV, 325% of their mean size (0.16 eV without RPBE)", "signs": "differ"}, "in_rev-vdW-DF2": {"apart": {"SiH2OC(CH3)(CHC(CH3)(O))*": "C to 1 Ru (×3); O to 2 Ru; Si to 5 Ru; H to 1 Ru (×2)", "acac*": "O to 1 Ru (×2); C to 1 Ru (×2)", "SiH2*": "Si to 5 Ru; H to 1 Ru (×2)"}, "at_the_top": {"bonds_to_the_slab_Å": {"C5–Ru(s)": [2.12], "O6–Ru(s)": [2.19, 2.25], "C7–Ru(s)": [2.32], "C9–Ru(s)": [2.14], "O14–Ru(s)": [2.3], "Si15–Ru(s)": [2.45, 2.5, 2.51, 2.52, 2.61], "H16–Ru(s)": [1.83], "H17–Ru(s)": [1.75]}, "own_bonds_Å": {"C1–C5": 1.5, "C5–O6": 1.36, "C5–C7": 1.45, "C7–C9": 1.47, "C9–C10": 1.5, "C9–O14": 1.41, "O14–Si15": 1.84, "Si15–H16": 1.7, "Si15–H17": 1.77}, "bader_charge_e": -0.49, "bader_charges_e": {"C1": 0.02, "C5": 0.51, "O6": -1.03, "C7": -0.12, "C9": 0.38, "C10": 0.04, "O14": -1.21, "Si15": 1.56}, "work_function_eV": {"clean": 4.87, "with_it": 4.43}, "d_band_centre_of_the_bonded_atoms_when_clean_eV": -1.41, "largest_move_of_a_slab_atom_Å": 0.19, "wavenumbers_cm-1": "79i 75 97 132 162 179 190 211 216 251 274 287 292 341 344 420 438 474 492 527 557 577 728 752 788 833 885 939 977 988 999 1098 1164 1195 1274 1331 1343 1353 1363 1406 1417 1418 1422 1456 2911 2916 2980 2990 3023 3035 3040", "structure_Å": "C1 0.00 0.00 2.22; H2 -0.43 -0.84 1.66; H3 -0.06 -0.23 3.30; H4 -0.58 0.91 2.02; C5 1.44 0.18 1.85; O6 2.20 -0.93 1.68; C7 2.19 1.41 2.01; H8 3.23 1.28 2.33; C9 1.74 2.80 2.04; C10 2.34 3.74 3.04; H11 1.90 3.56 4.04; H12 3.43 3.58 3.12; H13 2.17 4.79 2.77; O14 0.39 3.03 1.67; Si15 -0.29 4.23 0.47; H16 -1.88 4.15 1.06; H17 0.41 5.64 1.27; Ru(s) 2.21 0.45 -0.10; Ru(s) 2.48 -2.23 -0.06; Ru(s) 1.88 3.09 -0.08; Ru(s) -0.36 2.85 -1.56; Ru(s) -0.67 5.66 -1.55; Ru(s) -2.66 4.02 -0.59; Ru(s) 1.53 5.87 -0.05"}}, "notes": ["In RPBE the top lies below the reactants or the products, so the barrier is only the rise to the higher of those."], "run_times": ["a search for a fragment's poses with the learned potential PET-MAD (97 atoms): 1,056 s on 16 vCPUs (AMD EPYC).", "a search for a step's saddles with the learned potential PET-MAD (97 atoms): 1,391 s on 16 vCPUs (AMD EPYC).", "rev-vdW-DF2 search for a saddle and its ends in our DFT code, with the learned potential PET-MAD choosing the steps, 2 runs (97 atoms): 345 to 4,365 s each on 16 vCPUs (Intel Xeon).", "rev-vdW-DF2 relaxation of a slab in our DFT code (80 atoms): 45 s on 16 vCPUs (AMD EPYC).", "rev-vdW-DF2 single point on a slab in our DFT code, with a search for lower electronic states, 3 runs (80 to 97 atoms): 31 to 498 s each on 16 vCPUs (AMD EPYC).", "r²SCAN+rVV10 single point on a slab in our DFT code, with a search for lower electronic states, 2 runs (80 to 97 atoms): 170 to 321 s each on 16 vCPUs (AMD EPYC).", "optB88-vdW single point on a slab in our DFT code, with a search for lower electronic states, 2 runs (80 to 97 atoms): 45 to 189 s each on 16 vCPUs (AMD EPYC, Intel Xeon).", "RPBE single point on a slab in our DFT code, with a search for lower electronic states, 2 runs (80 to 97 atoms): 39 to 65 s each on 16 vCPUs (AMD EPYC).", "searches for saddles and their ends with a learned potential, and not DFT (97 atoms): 33 s on one shared H100.", "rev-vdW-DF2 force constants of an adsorbate by finite differences in our DFT code, 3 runs (97 atoms): 1,011 to 2,078 s each on 16 vCPUs (AMD EPYC, Intel Xeon)."]}